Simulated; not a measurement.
{"formula": "CeNiSn2", "space_group": "Cmcm", "property": "altermagnetism and spin splitting", "method": {"name": "r²SCAN", "program": "dft", "known_error": "Its classing of a given order agreed with a second analysis for all 137 antiferromagnets in our tests, so it is as sure as the calculated order and structure."}, "notes": ["These values belong to the calculated collinear order, which may well not be the real one, and another order would have others.", "The values leave out spin–orbit coupling.", "The remaining notes are on the crystal's structure and ground state.", "r²SCAN leaves the 4f electron of trivalent Ce at the Fermi level, which can make an insulator a metal. A partly filled 4f shell has several states in r²SCAN, and a calculation can end in one that is up to 0.1 eV per atom above the lowest.", "r²SCAN can give a metal moments that are too large, or that the real one lacks, and can choose the wrong order."], "caution": "The crystal's structure or ground state is in some doubt; see the notes after the results.", "values": {"is_altermagnet": false, "largest_spin_moment_within_a_sphere_μB": 1.04}, "structure": {"cell": {"a": 4.49, "b": 18.172, "c": 4.533}, "sites": [["Ce", "4c", 0, 0.1108, 0.25], ["Ni", "4c", 0, 0.3179, 0.25], ["Sn", "4c", 0, 0.4534, 0.25], ["Sn", "4c", 0, 0.7493, 0.25]], "relaxed_in": "r²SCAN", "starting_structure": "a calculated one from the Materials Project"}, "ground_state": {"method": "r²SCAN", "program": "dft", "energy_above_hull_meV_per_atom": 0, "magnetic_order": "antiferromagnetic", "kind_of_order_is_decided_in_this_method": false}, "notes_on_the_results": {"notes": ["In the calculated order, spins are opposed in all of the Ce–Ce pairs at 4.49 Å and in all at 4.53 Å. The real crystal's pattern can be another.", "It isn't an altermagnet, since a translation takes one spin's atoms to the other's, which makes the two spins' bands the same at every k-point. None of the orders that were searched is one.", "The remaining notes are on the crystal's structure and ground state.", "The magnetic order is undecided, since the states that were compared may fill their orbitals differently.", "A further run with spin–orbit coupling ended with markedly other moments than the ground state's, which may or may not be the coupling's doing."]}}